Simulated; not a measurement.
{"formula": "Y3Cu2Ag", "space_group": "P4/mmm", "property": "Bader charges", "method": {"name": "r²SCAN, with Bader's analysis of the density", "program": "our DFT code", "known_error": "In our tests on over 100 crystals, our DFT code's and VASP's mean charges of an element differed by 0.01 e in the median, and by about 0.3 e at most, in perchlorates, where our DFT code's match a calculation with all the electrons."}, "notes": ["A Bader charge is not an oxidation state: in a salt it's usually smaller, and in an alloy it also counts how the atoms share the space.", "Our own script averages the atoms' charges, and gives any maximum of the density on a bond between two like atoms of a non-metal or metalloid to those atoms.", "Electrons between the atoms, as in an electride, count as an atom's unless the density has a maximum there."], "values": {"mean_charges_e": {"Y": 1.53, "Cu": -1.55, "Ag": -1.49}, "mean_basin_volumes_Å3": {"Y": 16.9, "Cu": 25.4, "Ag": 29.1}}, "structure": {"cell": {"a": 3.507, "c": 10.621}, "sites": [["Y", "1a", 0, 0, 0], ["Y", "2g", 0, 0, 0.3218], ["Cu", "2h", 0.5, 0.5, 0.162], ["Ag", "1d", 0.5, 0.5, 0.5]], "relaxed_in": "r²SCAN", "starting_structure": "a calculated one from the Alexandria database"}, "ground_state": {"method": "r²SCAN", "program": "our DFT code", "energy_above_hull_meV_per_atom": 17, "magnetic_order": "none"}, "run_times": {"this_property": ["Our DFT code, r²SCAN single point with Bader charges (6 atoms, 726 k-points): 12 s on 4 vCPUs (AMD EPYC)."]}}